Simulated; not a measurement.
{"formula": "Mg2PdSn", "space_group": "P4/mmm", "property": "Bader charges", "method": {"name": "r²SCAN, with Bader's analysis of the density", "program": "our DFT code", "known_error": "In our tests on over 100 crystals, our DFT code's and VASP's mean charges of an element differed by 0.01 e in the median, and by about 0.3 e at most, in perchlorates, where our DFT code's match a calculation with all the electrons."}, "notes": ["A Bader charge is not an oxidation state: in a salt it's usually smaller, and in an alloy it also counts how the atoms share the space.", "Our own script averages the atoms' charges, and gives any maximum of the density on a bond between two like atoms of a non-metal or metalloid to those atoms.", "Electrons between the atoms, as in an electride, count as an atom's unless the density has a maximum there.", "The values leave out spin–orbit coupling."], "structure": {"cell": {"a": 3.21, "c": 7.533}, "sites": [["Mg", "2g", 0, 0, 0.2043], ["Pd", "1c", 0.5, 0.5, 0], ["Sn", "1d", 0.5, 0.5, 0.5]], "relaxed_in": "r²SCAN", "starting_structure": "a calculated one from the Alexandria database"}, "values": {"mean_charges_e": {"Mg": 1.56, "Pd": -2.01, "Sn": -1.11}, "mean_basin_volumes_Å3": {"Mg": 6.4, "Pd": 30.3, "Sn": 34.5}}, "ground_state": {"method": "r²SCAN", "program": "our DFT code", "energy_above_hull_meV_per_atom": 68, "magnetic_order": "none"}, "run_times": {"this_property": ["Our DFT code, r²SCAN single point with Bader charges (4 atoms, 2,700 k-points): 16 s on 4 vCPUs (AMD EPYC)."]}}